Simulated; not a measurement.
{"formula": "Tl6SnCl8", "space_group": "R-3", "property": "effective masses", "method": {"name": "r²SCAN+rVV10 without spin–orbit coupling or phonons, as the bare bands' conductivity masses, averaged over each edge's carriers at 300 K", "program": "The DFT code and BoltzTraP2 26.3.1"}, "notes": ["A carrier's mass is the harmonic mean over directions.", "The distance to the next band is the least at one k-point, among the states within 0.1 eV of the edge.", "Spin–orbit coupling on its heavy atoms can change the masses markedly.", "Coordinates of k are in the reciprocal axes of the conventional cell.", "The remaining notes are on the crystal's structure and ground state.", "Without spin–orbit coupling, the gap in r²SCAN+rVV10 of a halide of Tl or Pb is typically about 10% too narrow.", "With spin–orbit coupling a gap in r²SCAN+rVV10 is usually too narrow, so it needn't be nearer the real one than the gap without."], "caution": "Some of these results are doubtful; see the notes after them.", "structure": {"cell": {"a": 9.321, "c": 18.527}, "sites": [["Tl", "18f", 0.0138, 0.4038, 0.9195], ["Sn", "3a", 0, 0, 0], ["Cl", "6c", 0, 0, 0.3299], ["Cl", "18f", 0.0012, 0.2506, 0.0855]], "relaxed_in": "r²SCAN+rVV10", "starting_structure": "a calculated one from the Alexandria database"}, "values": {"electron_mass_mₑ": 1.2, "electron_masses_by_direction_mₑ": {"in the ab plane": 1.6, "along c": 0.79}, "electron_density_of_states_mass_mₑ": 3.7, "effective_density_of_conduction_states_at_300_K_per_cm3": 1.8e+20, "conduction_bottom_at": "near k = (0.59, −0.35, 0.82)", "distance_to_the_next_conduction_band_eV": 0.02, "hole_mass_mₑ": 3.9, "hole_masses_by_direction_mₑ": {"in the ab plane": 3.4, "along c": 5.3}, "hole_density_of_states_mass_mₑ": 7.8, "effective_density_of_valence_states_at_300_K_per_cm3": 5.5e+20, "valence_top_at": "zone-boundary point k = (0.5, 0, 0.5)", "distance_to_the_next_valence_band_eV": 0.66}, "ground_state": {"method": "r²SCAN+rVV10", "program": "dft", "energy_above_hull_meV_per_atom": 41, "magnetic_order": "none"}, "notes_on_the_results": {"on_the_method": {"known_error": "We have no test on bands as narrow as its holes', whose masses depend strongly on the functional, and whose real carriers often hop as small polarons."}}, "run_times": {"this_property": ["r²SCAN+rVV10 single point with band energies, 6 runs (15 atoms, 3×3×3 k-mesh): from 6 s (bands at 23 k-points) to 56 s (bands at 320 k-points) on 16 vCPUs (Intel Xeon), summing to 2.6 min.", "r²SCAN+rVV10 single point with band energies (15 atoms, 3×3×3 k-mesh, bands at 1 k-point): 15 s on 4 vCPUs (Intel Xeon).", "BoltzTraP2, band interpolation and Boltzmann transport (15 atoms, 4 bands, 492 irreducible k-points): 14 s on 4 vCPUs (Intel Xeon).", "Together these used 44 vCPU-minutes."]}}